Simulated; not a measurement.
{"formula": "Hf3RuIr2", "space_group": "Cmmm", "property": "Mössbauer parameters", "of": {"nucleus": "99Ru"}, "method": {"name": "r²SCAN", "program": "dft", "known_error": "In our tests its isomer shifts missed 11 measured ones by 0.06 mm/s on average, of a range of 1.9."}, "notes": ["The parameters are for atoms at rest. Velocities are for the γ ray of 89.4 keV. The coupling is eQVzz, for the excited level's tabulated quadrupole moment Q of +231 mb (Stone, IAEA, INDC(NDS)-0833, 2021).", "The hyperfine field rests on the calculated magnetic order, leaves out its orbital and dipolar parts, which can be as large, and isn't given as a value. In our tests on two oxides, with parallel spins, it was 0.9 and 2.9 times the measured one.", "The isomer shift is against Ru metal, from the density at the nucleus by a straight line that is fitted to the measured shifts of 11 sites. Four of those are complex ions, which we calculated in salts of our own choice. We haven't compared this nucleus's calculated couplings with measured ones.", "Spin–orbit coupling is left out, which can move the gradients at and beside Hf and Ir. In our tests it moved some heavy elements' by next to nothing, and Bi's in Bi₂Se₃ by over half.", "The gradients are those of the magnetic state, whose order, uneven filling of the orbitals or slight distortion can give a site a gradient or an asymmetry that the structure's symmetry forbids.", "The remaining notes are on the crystal's structure and ground state.", "The magnetic orders were compared without spin–orbit coupling, which is strong on Ru, and can change which is lowest."], "caution": "Some of these results are doubtful; see the notes after them.", "structure": {"cell": {"a": 4.673, "b": 14.034, "c": 6.307}, "sites": [["Hf", "4k", 0, 0, 0.2507], ["Hf", "8n", 0, 0.3324, 0.2501], ["Ru", "4i", 0, 0.1672, 0], ["Ir", "2b", 0.5, 0, 0], ["Ir", "2c", 0.5, 0, 0.5], ["Ir", "4j", 0, 0.1661, 0.5]], "relaxed_in": "r²SCAN", "starting_structure": "a calculated one from the Alexandria database"}, "values": {"sites": {"Ru": {"isomer_shift_mm_per_s": -0.13, "quadrupole_coupling_mm_per_s": -0.14, "Vzz_1e21_V_per_m2": -1.78, "asymmetry": 0.07, "Vzz_axis": "along c", "contact_hyperfine_field_T": null}}}, "ground_state": {"method": "r²SCAN", "program": "dft", "energy_above_hull_meV_per_atom": 80, "magnetic_order": "ferromagnetic", "kind_of_order_is_decided_in_this_method": false}, "notes_on_the_results": {"notes": ["At Ru, a coarser mesh of k-points changes the quadrupole coupling by 0.01 mm/s.", "At Ru the calculation gives a contact hyperfine field of +12.2 T, counted as positive along the crystal's net spin moment.", "By Löwdin's projections, Ru's d orbitals hold 7.43 electrons, and dxy + dx²−y² − (dxz + dyz)/2 − dz² is +0.04, with z along the axis of Vzz. These counts move charge from anions to cations, so they compare only between sites with like neighbours, and to about 0.03 electron. A positive imbalance makes Vzz more positive, but uneven p orbitals, which aren't counted, often outweigh it.", "The remaining notes are on the crystal's structure and ground state.", "The magnetic order is undecided, since the lowest states are too close to rank with confidence. DFT often gives a metal weak moments that the real one lacks, so this one's may not be real."]}, "run_times": {"this_property": ["r²SCAN single point with electric field gradients, 2 runs (12 atoms, spin-polarised): 66 s (432 k-points) and 1.8 min (900 k-points) on 16 vCPUs (Intel Xeon).", "r²SCAN single point (12 atoms, 432 k-points, spin-polarised): 79 s on 16 vCPUs (Intel Xeon).", "Together these used 68 vCPU-minutes."]}}